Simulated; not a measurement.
{"property": "formation energy and charge levels of a defect in a 2D semiconductor or insulator", "host": "monolayer WS₂ (2H) under 2% biaxial tension", "formula": "WS2", "defect": "an interstitial of C inside the layer", "symbol": "C_i", "series": ["Interstitials in monolayer WS₂ under 2% biaxial tension, with what is put in changing", "C_i in monolayer WS₂, with the biaxial strain changing"], "method": "Plane-wave PAW DFT in our DFT code, on a free-standing monolayer that repeats only in its plane, with no symmetry and no vibrations. r²SCAN+rVV10 made 85 rough relaxations in a cell of 48 sites at one k-point, from different sites, remade bonds, random moves and net spins, and from the lowest neutral shapes among 120 relaxations in a learned potential. The search had no starts from the learned potential PET-MAD. In 3,051 other cases its starts gave a neutral form over 0.1 eV (4% of a typical gap) below the other first starts' in 1.0%, and such a form of another defect in 2.4%. That test covered only neutral states. r²SCAN+rVV10 relaxed the lowest few at each charge in the main cell of 108 sites at Γ, and HSE06, which has no dispersion here, relaxed the lowest few of those, and each charge's shape at the next. r²SCAN+rVV10 also tried HSE06's lowest. rev-vdW-DF2 relaxed only r²SCAN+rVV10's lowest, or failing that HSE06's. Each of these three functionals has its own lattice, which is strained and held. Forces were brought under 0.025 eV/Å. The charges from −2 to +2 were tried. The screened hybrid is a single point on HSE06's structure. It is r²SCAN with a share of exact exchange that follows the sheet's calculated screening, from 6% at short range to 100% at long range. Spin–orbit coupling is only in the values that name it, which are single points with any moment along the normal. Each listed charge's lowest state in the main cell was tested by our DFT code's search for lower electronic states. A charged cell is corrected to a lone defect by our own form of the dielectric-slab correction (after Komsa and others, Phys. Rev. X 4, 031044), with r²SCAN+rVV10's static polarisabilities and the far atoms' potentials. VASP 6.6.1 repeated r²SCAN+rVV10's structures as single points.", "lab_check_and_known_error": "This kind missed its lab check for levels, sites and ionisation energies, and passed it for the type of doping. The levels were measured by tunnelling in Mo and W dichalcogenides on substrates, while these sheets are free, and are themselves uncertain by 0.1 to 0.35 eV. With spin–orbit shifts added, HSE06's one-electron levels missed 21 measured depths by 0.30 eV on average (14% of the gap, against a mark of 10%), mostly by being shallower, and ordered 87% of clearly different pairs rightly. Its charge transition levels missed 12 by 0.29 eV (15%), the screened hybrid's by 0.27 (14%), and both ordered only 55% rightly. HSE06 had the measured type of doping in 24 of 26 cases, and the site, shape or spin in 10 of 14, some of them measured on thicker crystals, and two hosts' ionisation energies missed by 3% on average. Before doubtful measurements were set aside those were 25 of 29, 10 of 15 and, for three hosts, 6%. No formation energy was checked against a measurement. In r²SCAN+rVV10, and mostly in Mo and W dichalcogenides, a cell about twice as large moved formation energies and levels by 0.02 eV on average (under 1% of the mean energy or gap), though a shallow carrier's can move by 0.2. In that functional VASP repeated 49 formation energies to 0.02 eV on average (0.7% of their mean size), and 99 levels to under 0.01 eV (0.3% of the gap). In 59 cases from across this kind, a search with three times the starts found an HSE06 state that was over 0.1 eV lower (4% of a typical gap) at 10 of 195 charges, by up to 0.85 eV, though at none in a Mo or W dichalcogenide.", "definitions": "A defect counts as named while its guests stay near their sites and no other atom leaves its own by most of a bond. Other defects of the same atoms, such as swaps, weren't searched in full. Charge transition levels are thermodynamic, between the lowest shapes and spins found at each charge, and include the weakly screened energy of charging a sheet in vacuum. Of the band gaps, only the screened hybrid's and G₀W₀'s have that energy too, so a level just beyond another method's edge (a negative depth) can be inside a free sheet's gap. The screened hybrid's depths can be a few tenths of an eV too large, as its gap is mostly wider than G₀W₀'s and lacks spin–orbit coupling. A substrate or a dielectric would narrow the gap, and make donors and acceptors shallower. A carrier spreads over the cell if its mean weight on the outer half of the atoms is over 60% of that on all. A charge that is only such a carrier isn't counted, and a method that doesn't hold a charge has no value for its levels. A defect that is positive at mid-gap acts as a donor, and one that is negative as an acceptor, while a neutral one may still be a deep trap. There two charges are given where a level lies within 0.1 eV, and a neutral defect's spread carrier counts as given up. The screening length is 2π times the in-plane polarisability. One-electron levels are Kohn–Sham eigenvalues above that method's valence band, aligned by the far atoms with no charge correction. They're among the ten bands on either side of the last filled one, less those that spread over the cell. Without spin or spin–orbit coupling each holds two electrons. HSE06's solid reservoirs have r²SCAN+rVV10's cells, which are scaled to its own minimum unless they hold layers, chains or molecules. In a limit that is rich in one of the host's elements, the monolayer sets the other's, and no further compound is considered. A method in which the monolayer is unstable against its elements has no such limits. Heights count from the bent sheet, and nearest atoms are in Å from the defect's middle, with z along the normal. Moments are Hirshfeld's. A small v is a vacancy.", "notes": ["In HSE06 and r²SCAN+rVV10 neutral C_i is metastable, since the same atoms are lower as another defect, which is described at the end. No barrier between them was calculated, and no other neutral value is of that form.", "In r²SCAN+rVV10 the level to the charge -1 lies well inside the conduction band, and isn't listed.", "In r²SCAN+rVV10 the level to the charge -2 lies well inside the conduction band, and isn't listed.", "In the screened hybrid the charge +1 is stable over less than 0.15 eV, which is within the method's error."], "host_values": {"lattice_constants_Å": {"HSE06": [3.222], "r²SCAN+rVV10": [3.233], "rev-vdW-DF2": [3.237]}, "bonds_in_HSE06_Å": {"W–S": [2.41]}, "band_gap_eV": {"HSE06": 1.87, "screened hybrid": 2.42, "r²SCAN+rVV10": 1.47, "rev-vdW-DF2": 1.45, "r²SCAN+rVV10 with spin–orbit coupling": 1.43}, "valence_band_from_the_vacuum_eV": {"HSE06": -6.02, "screened hybrid": -6.32, "r²SCAN+rVV10": -5.82, "rev-vdW-DF2": -5.87, "r²SCAN+rVV10 with spin–orbit coupling": -5.79}, "static_screening_length_in_r²SCAN+rVV10_Å": 39.2, "formation_energy_eV_per_formula_unit": {"HSE06": -2.7, "r²SCAN+rVV10": -2.51, "rev-vdW-DF2": -2.45}}, "formation_energy_when_neutral_eV": {"caution": "Some of these results are doubtful; see the notes after them.", "from graphite": {"HSE06": 4.67, "r²SCAN+rVV10": 4.55, "rev-vdW-DF2": 4.31, "r²SCAN+rVV10 in VASP": 4.55}, "notes_on_the_results": {"caution": ["At the charge 0 the same atoms were 1.2 eV lower as another defect, in HSE06, which isn't counted."]}}, "energy_released_as_the_free_neutral_atom_joins_the_sheet_eV": {"HSE06": 3.02, "r²SCAN+rVV10": 3.16, "rev-vdW-DF2": 3.51}, "charge_with_the_Fermi_level_at_mid_gap": {"HSE06": "0", "screened hybrid": "0", "r²SCAN+rVV10": "0", "rev-vdW-DF2": "0"}, "charges_stable_within_the_gap": {"HSE06": [0], "screened hybrid": [1, 0]}, "charge_transition_levels": [{"transition": "(+2/+1)", "from_the_vacuum_eV": {"HSE06": -6.52, "screened hybrid": -6.56, "r²SCAN+rVV10": -6.56, "rev-vdW-DF2": -6.67, "r²SCAN+rVV10 with spin–orbit coupling": -6.55, "r²SCAN+rVV10 in VASP": -6.58}, "above_the_valence_band_eV": {"HSE06": -0.49, "screened hybrid": -0.24, "r²SCAN+rVV10": -0.75, "rev-vdW-DF2": -0.8, "r²SCAN+rVV10 with spin–orbit coupling": -0.76}, "below_the_conduction_band_eV": {"HSE06": 2.37, "screened hybrid": 2.66, "r²SCAN+rVV10": 2.22, "rev-vdW-DF2": 2.25, "r²SCAN+rVV10 with spin–orbit coupling": 2.19}}, {"transition": "(+1/0)", "caution": "Some of these results are doubtful; see the notes after them.", "from_the_vacuum_eV": {"HSE06": -6.23, "screened hybrid": -6.22, "r²SCAN+rVV10": -6.2, "rev-vdW-DF2": -6.25, "r²SCAN+rVV10 with spin–orbit coupling": -6.18, "r²SCAN+rVV10 in VASP": -6.21}, "above_the_valence_band_eV": {"HSE06": -0.21, "screened hybrid": 0.1, "r²SCAN+rVV10": -0.38, "rev-vdW-DF2": -0.38, "r²SCAN+rVV10 with spin–orbit coupling": -0.39}, "below_the_conduction_band_eV": {"HSE06": 2.08, "screened hybrid": 2.32, "r²SCAN+rVV10": 1.86, "rev-vdW-DF2": 1.83, "r²SCAN+rVV10 with spin–orbit coupling": 1.82}, "notes_on_the_results": {"caution": ["At the charge 0 the same atoms were 1.2 eV lower as another defect, in HSE06, which isn't counted."]}}], "agreement_of_the_methods": "HSE06, r²SCAN+rVV10 and rev-vdW-DF2 agree on the sign of the formation energy from the elements, and span 0.36 eV, or 8% of the largest. HSE06, screened hybrid, r²SCAN+rVV10 and rev-vdW-DF2 agree on its charge at mid-gap. From the vacuum, the 4 functionals' (+2/+1) levels span 0.15 eV, or 8% of HSE06's gap. From the vacuum, the 4 functionals' (+1/0) levels span 0.05 eV, or 3% of HSE06's gap.", "states": [{"charge": 2, "method": "HSE06", "net_spin_μB": 0, "structure": "One C lies in the sheet's middle plane, in a hollow, with 2 S at 1.91 Å and 3 W at 1.95 (×2) and 2.45 Å.", "Bader_charges_e": ["C -0.82"], "one_electron_levels_in_the_gap_eV": {"HSE06": ["1.12: empty, 61% on W, 29% on S, 10% on C", "1.79: empty, 66% on W, 30% on S", "1.86: empty, 57% on W, 36% on S, 6% on C"], "r²SCAN+rVV10 with spin–orbit coupling": ["0.67 (×2): empty", "1.25 (×2): empty", "1.34 (×2): empty"]}, "charge_correction_eV": 3.05, "nearest_atoms": ["C 0.00 0.00 0.00", "S -1.04 0.60 -1.48", "S -1.04 0.60 1.48", "W -1.27 -1.48 0.00", "W 0.65 1.84 0.00", "W 2.12 -1.22 0.00", "S 0.50 -2.26 -1.56", "S 2.21 0.70 -1.56", "S 0.50 -2.26 1.55", "S 2.21 0.70 1.55", "W -2.72 1.57 0.00"], "next_states_found": [{"higher_by_eV": {"HSE06": 0.07}, "net_spin_μB": 0, "structure": "One C lies 0.63 Å from the sheet's middle plane, in a hollow, with 2 S at 1.85 Å and 3 W at 1.96 and 2.24 (×2) Å."}]}, {"charge": 1, "method": "HSE06", "net_spin_μB": 1, "structure": "One C lies in the sheet's middle plane, in a hollow, with 3 W at 1.99 (×2) and 2.22 Å and 2 S at 2.08 Å.", "largest_moments_μB": ["W 0.19", "W 0.19", "W 0.18", "C 0.12"], "Bader_charges_e": ["C -0.76"], "one_electron_levels_in_the_gap_eV": {"HSE06": ["0.05: up, filled, 52% on W, 36% on S, 12% on C", "0.87: down, empty, 53% on W, 33% on S, 14% on C"], "r²SCAN+rVV10 with spin–orbit coupling": ["0.02: filled", "0.38: empty"]}, "charge_correction_eV": 0.77, "nearest_atoms": ["C 0.00 0.00 -0.01", "W 0.35 1.96 0.00", "W -1.52 -1.29 0.00", "S -1.26 0.72 -1.50", "S -1.26 0.73 1.50", "W 1.92 -1.11 0.00", "S 1.97 0.84 -1.55", "S 0.26 -2.13 -1.55", "S 1.97 0.84 1.54", "S 0.26 -2.13 1.54", "W -2.90 1.68 0.00"]}, {"charge": 0, "method": "HSE06", "net_spin_μB": 0, "structure": "One C lies in the sheet's middle plane, in a hollow, with 3 W at 2.04 Å.", "Bader_charges_e": ["C -0.74"], "one_electron_levels_in_the_gap_eV": {"HSE06": [], "r²SCAN+rVV10 with spin–orbit coupling": []}, "nearest_atoms": ["C 0.00 0.00 0.00", "W 0.00 2.04 0.00", "W 1.77 -1.02 0.00", "W -1.77 -1.02 0.00", "S 1.66 0.96 -1.53", "S 0.00 -1.92 1.53", "S 0.00 -1.92 -1.53", "S 1.66 0.96 1.53", "S -1.66 0.96 1.53", "S -1.66 0.96 -1.53"]}], "lowest_neutral_shapes_of_the_search": [{"method": "r²SCAN+rVV10, roughly, in the small cell", "above_the_lowest_eV": 0.0, "net_spin_μB": 0, "structure": "One C lies in the sheet's middle plane, in a hollow, with 3 W at 2.04 Å."}, {"method": "r²SCAN+rVV10, roughly, in the small cell", "above_the_lowest_eV": 1.14, "net_spin_μB": 0, "structure": "One C lies 0.95 Å from the sheet's middle plane, bridging two atoms, with 2 S at 1.77 and 1.88 Å and 3 W at 2.04, 2.11 and 2.75 Å. Of the host's atoms, these have drawn apart: S–W from 2.42 to 3.24 Å."}, {"method": "r²SCAN+rVV10, roughly, in the small cell", "above_the_lowest_eV": 1.43, "net_spin_μB": 0, "structure": "One C lies 0.87 Å from the sheet's middle plane, bridging two atoms, with 2 S at 1.73 and 1.81 Å and 3 W at 2.03, 2.42 and 2.75 Å. Of the host's atoms, these have drawn together: W–W from 3.23 to 2.81 Å and W–W from 3.23 to 2.82 Å. Of the host's atoms, these have drawn apart: S–W from 2.42 to 3.37 Å."}], "the_same_neutral_atoms_as_another_defect": {"lower_by_eV": {"HSE06": 1.23, "r²SCAN+rVV10": 1.21}, "method": "HSE06", "net_spin_μB": 0, "structure": "One S lies 0.98 Å outwards and 0.67 Å sideways from a site of S, with 1 C at 1.66 Å and 1 W at 2.63 Å. From it, that site's other neighbours are 2 W at 3.43 Å. One C lies 0.42 Å inwards and 0.21 Å sideways from a site of S, with 1 S at 1.66 Å and 3 W at 2.10 (×2) and 2.23 Å."}, "run_times": ["r²SCAN+rVV10 single point in our DFT code (48 atoms): 14 s on 4 vCPUs (AMD EPYC).", "r²SCAN+rVV10 rough relaxations of the search, up to eight in turn, in our DFT code, 17 runs (49 atoms): 74 to 1,441 s each on 4 vCPUs (AMD EPYC 9755).", "relaxations with a learned potential, and not DFT (49 atoms): 3 s on one shared H100.", "r²SCAN+rVV10 single point in our DFT code, 5 runs (108 to 109 atoms): 24 to 93 s each on 16 vCPUs (AMD EPYC, AMD EPYC 9755, Intel Xeon 6975P-C).", "r²SCAN+rVV10 relaxation in our DFT code, 14 runs (109 atoms): 65 to 214 s each on 16 vCPUs (AMD EPYC 9755, Intel Xeon 6975P-C).", "HSE06 single point in our DFT code (108 atoms): 12 s on one H200.", "HSE06 relaxation in our DFT code, 9 runs (109 atoms): 12 to 19 s each on one H100.", "r²SCAN+rVV10 search for a lower electronic state in our DFT code, 5 runs (109 atoms): 342 to 523 s each on 16 vCPUs (AMD EPYC 9755, Intel Xeon 6975P-C).", "HSE06 search for a lower electronic state in our DFT code, 5 runs (109 atoms): 35 to 49 s each on one H100.", "screened hybrid single point in our DFT code (108 atoms): 218 s on 32 vCPUs (AMD EPYC).", "screened hybrid single point with a search for a lower electronic state in our DFT code, 3 runs (109 atoms): 34 to 77 s each on one H100.", "rev-vdW-DF2 single point in our DFT code (108 atoms): 20 s on 16 vCPUs (AMD EPYC).", "rev-vdW-DF2 relaxation with a search for a lower electronic state in our DFT code, 3 runs (109 atoms): 91 to 282 s each on 16 vCPUs (AMD EPYC 9755).", "r²SCAN+rVV10 spin–orbit single point in our DFT code (108 atoms): 127 s on 32 vCPUs (Intel Xeon).", "r²SCAN+rVV10 spin–orbit single point with a search for a lower electronic state in our DFT code, 3 runs (109 atoms): 21 to 31 s each on one H100."]}